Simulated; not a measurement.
{"property": "XPS core-level shifts at a defect", "host": "crystalline InGaZnO₄, with Ga and Zn ordered in rows", "formula": "InGaZnO4", "space_group": "P2/m", "defect": "an interstitial Ga", "symbol": "Ga_i(+3)", "charge": 3, "series": ["Core-level shifts of the host's atoms around native defects in crystalline InGaZnO₄, with Ga and Zn ordered in rows"], "method": "Every value is calculated by DFT, and not measured, in the plane-wave PAW program VASP 6.6.1. The cell has 168 sites, on a lattice from r²SCAN in our DFT code, with one mean-value k-point, a cutoff of 410 eV, a finer grid for the density than usual and the PAW files Ga_d_GW, In_d, O and Zn. The start is the lowest state of this charge in an earlier search of many sites, shapes and spins, in r²SCAN and HSE06. Its relaxation is in the meta-GGA r²SCAN, as a closed shell. That state's bonds, charges and core levels are used to choose at most three atoms, within 5.5 Å of the defect. On that structure, r²SCAN, the screened hybrid HSE06 and the GGA PBEsol give each one's binding energy as the difference of two total energies (ΔSCF), without and with a whole core hole. Its electron leaves the cell, the valence electrons relax, and the atoms and the other core electrons are held. The hole has no spin, and there is no spin–orbit coupling. Such an energy holds a constant of the PAW file, so only its shift is given, from a reference in the same supercell. Our own code aligns each cell with the perfect one by its far atoms' core levels, and takes out the potential of a charged defect's images, as Kumagai and Oba's point charges (Phys. Rev. B 89, 195205) in the crystal's calculated static permittivity. Bader charges are from critic2, with the smooth valence density summed in the whole density's basins, so they can differ from all-electron ones. The warm-ups start from neutral atoms' density, which in a charged cell draws a harmless warning from VASP's mixer (BRMIX).", "definitions": "A positive shift is to a higher binding energy. It's that between two peaks of one sample, with one Fermi level, in the limit of few defects. A defect that moves the Fermi level also moves all the peaks together, which isn't counted. A charged defect's own potential is counted, with no screening by free carriers or by a nearby defect of the other sign. The initial-state part is from the Kohn–Sham core level in the ground state, and the screening part is the rest, which is negative where the electrons screen the hole better than at the reference. The final state is the one that an SCF with a closed shell reached, and there are no satellites, widths or intensities. Few atoms lie beside a dilute defect, so a shift doesn't show that its peak could be seen. A small v is a vacancy.", "lab_check": "This method missed its lab check, whose mark was a mean miss of 25%. On 36 shifts of a host's atom with one or two known bonds changed, r²SCAN's mean miss was 0.63 eV, or 56% of the measured shifts' mean size (59% in HSE06 and 52% in PBEsol). Of the 34 that were measured at 0.3 eV or more, it gave 33 the right sign and 1 almost no shift, but it gave the smaller shift of Si–H in silicon the wrong sign. All are lines of O, C, Si, Ge or As, so no metal's line was checked, and none was measured at a lone defect in a bulk crystal. They are of the same bond at a surface, at an interface or in a film, where its strain, screening and charge differ. Our shift was too large in 13 of the 14 where our defect was charged (mostly O–H), and too small in 15 of the 22 where it was neutral. On 6 shifts between two forms of a guest, mostly in heavily doped or implanted samples, r²SCAN's mean miss was 2.55 eV (89%), with every sign right. Most of that miss is from two shifts in SiO₂ between forms of opposite charge, which it made about 2.5 times too large.", "known_error": "In our tests in r²SCAN, a cell about twice as large moved 35 shifts at 16 charged defects by a mean 0.02 eV (1.5% of their mean size) and at most 0.08, and 12 shifts at 6 neutral ones by a mean 0.04 eV (6%) and at most 0.15, at a deep defect in silicon. A cutoff of 600 eV with harder PAW files for the light elements moved 20 shifts by a mean 0.01 eV (0.7%). Like atoms' core levels in the perfect cells differ by up to 0.04 eV, and mostly by under 0.01, so a shift of under 0.1 eV means little. Searching 47 defects again, with three times the random moves, found a state that was over 0.1 eV lower at 5 of their 154 stable charges (3%), all in oxides.", "notes": ["In the search for starts, the same atoms had a lower state as another defect, so this one is metastable."], "lines": [{"line": "Zn 2p", "atom": "Zn1", "which": "part of the defect itself, on no site of Zn's own or sharing one", "neighbours_in_r²SCAN": "5 O at 1.89 to 2.28 Å, 2 Ga at 2.61 to 2.62 Å and 3 In at 2.70 to 2.75 Å", "Bader_charge_in_r²SCAN_e": 1.22, "against": "the line of Zn in the perfect crystal", "shift_eV": {"r²SCAN": 2.04, "HSE06": 2.03, "PBEsol": 1.87}, "agreement_between_methods": "The three methods agree on the sign. They span 0.17 eV, or 9% of their mean size.", "parts_in_r²SCAN_eV": {"initial_state": 2.48, "screening": -0.44}, "alignment_and_images_included_in_r²SCAN_eV": 0.85, "reference_sites_in_r²SCAN": [{"neighbours": "5 O at 1.97 to 2.34 Å", "Bader_charge_e": 1.33}]}, {"line": "O 1s", "atom": "O6", "which": "the O whose bonds the defect changes most, or one of several such, which is on or near a site of its own, 1.9 Å from the nearest part of the defect", "neighbours_in_r²SCAN": "1 Zn at 1.91 Å, 1 Ga at 2.00 Å and 2 In at 2.20 to 2.26 Å", "Bader_charge_in_r²SCAN_e": -1.28, "against": "the line of O on the same kind of site in the perfect crystal", "shift_eV": {"r²SCAN": 1.23, "HSE06": 1.26, "PBEsol": 1.17}, "shift_from_the_mean_line_of_all_its_sites_eV": {"r²SCAN": 1.0, "HSE06": 1.02, "PBEsol": 0.93}, "agreement_between_methods": "The three methods agree on the sign. They span 0.09 eV, or 7% of their mean size.", "parts_in_r²SCAN_eV": {"initial_state": 1.28, "screening": -0.05}, "alignment_and_images_included_in_r²SCAN_eV": 0.85, "reference_sites_in_r²SCAN": [{"share": 0.25, "neighbours": "2 Ga at 1.88 to 2.15 Å and 2 Zn at 1.97 to 1.98 Å", "Bader_charge_e": -1.3, "shift_from_the_mean_eV": 0.07}, {"share": 0.25, "neighbours": "2 Ga at 1.89 to 1.90 Å and 2 Zn at 1.99 to 2.34 Å", "Bader_charge_e": -1.3, "shift_from_the_mean_eV": 0.27}, {"is_this_atom's": true, "share": 0.25, "neighbours": "1 Zn at 1.98 Å and 3 In at 2.15 to 2.17 Å", "Bader_charge_e": -1.28, "shift_from_the_mean_eV": -0.24}, {"share": 0.25, "neighbours": "1 Ga at 1.94 Å and 3 In at 2.21 to 2.23 Å", "Bader_charge_e": -1.3, "shift_from_the_mean_eV": -0.1}]}, {"line": "Ga 2p", "atom": "Ga2", "which": "part of the defect itself, on no site of Ga's own or sharing one", "neighbours_in_r²SCAN": "5 O at 1.86 to 2.05 Å and 1 Zn at 2.61 Å", "Bader_charge_in_r²SCAN_e": 1.92, "against": "the line of Ga in the perfect crystal", "shift_eV": {"r²SCAN": 1.35, "HSE06": 1.38, "PBEsol": 1.29}, "agreement_between_methods": "The three methods agree on the sign. They span 0.09 eV, or 7% of their mean size.", "parts_in_r²SCAN_eV": {"initial_state": 1.38, "screening": -0.03}, "alignment_and_images_included_in_r²SCAN_eV": 0.85, "reference_sites_in_r²SCAN": [{"neighbours": "5 O at 1.88 to 2.15 Å", "Bader_charge_e": 1.93}]}], "structure_in_r²SCAN": {"shape": "One Zn lies between the sites, with 5 O at 1.89 to 2.28 Å, 2 Ga at 2.61 to 2.62 Å and 3 In at 2.70 to 2.75 Å. One Ga lies on a 5-fold site of Zn, with 5 O at 1.86 to 2.05 Å and 1 Zn at 2.61 Å. Those two atoms are 2.61 Å apart. Of the host's other atoms, these have drawn together: In–O from 3.38 to 2.23 Å. Of the host's other atoms, these have drawn apart: In–O from 2.17 to 2.96 Å.", "largest_force_eV_per_Å": 0.02, "triplet_above_the_closed_shell_at_this_structure_and_k_point_eV": 2.47, "nearest_and_most_shifted_atoms": {"columns": "atom, x, y and z (Å from the defect's middle), Bader charge (e), and initial-state shift (eV; Ga 2p, In 3d, O 1s and Zn 2p) from its own site in the perfect crystal, or for one of the defect's own atoms from its reference", "rows": ["Zn1 0.655 0.660 -0.914 +1.22 +2.48", "Ga2 -0.654 -0.660 0.914 +1.92 +1.38", "O3 -2.290 -1.533 0.991 -1.30 +1.28", "O4 1.025 -1.471 1.109 -1.30 +1.24", "O5 1.273 2.446 -1.054 -1.27 +0.97", "O6 -0.616 -0.761 -1.084 -1.28 +1.28", "O7 -0.414 1.243 0.820 -1.31 +1.49", "O8 -0.562 -0.490 2.956 -1.30 +1.62", "O9 2.489 -0.424 -1.081 -1.31 +1.09", "O10 0.983 0.447 -3.156 -1.27 +1.42", "Ga11 1.150 2.422 0.964 +1.93 +1.11", "In12 -0.861 1.487 -2.996 +1.85 +1.37", "In13 2.808 1.451 -2.416 +1.93 +0.99", "In14 1.017 -1.630 -2.389 +1.93 +1.06", "O15 2.699 1.351 1.102 -1.29 +0.82", "Ga16 2.697 -0.539 0.889 +1.93 +0.95"]}, "primitive_cell_Å": ["6.6346 0.0248 0.0275", "-1.6479 2.8543 0.0000", "1.6985 0.9806 8.6074"], "supercell_matrix": [[-2, -3, 1], [0, 3, -1], [-1, -3, -1]], "nearest_image_Å": 13.2}, "run_times": ["r²SCAN relaxation in VASP, with core levels and a triplet's single point (169 atoms): 1,588 s on 16 vCPUs (Intel Xeon).", "r²SCAN relaxation of the perfect cell in VASP, with core levels (168 atoms): 1,183 s on 16 vCPUs (AMD EPYC).", "r²SCAN single point in VASP, and its Bader charges in critic2, 2 runs (168 to 169 atoms): 698 to 760 s each on 16 vCPUs (AMD EPYC, Intel Xeon).", "r²SCAN single points without a core hole and with each, in VASP, from a semilocal warm-up, 4 runs (168 to 169 atoms): 829 to 2,712 s each on 16 vCPUs (AMD EPYC, Intel Xeon).", "HSE06 single point without a core hole, in VASP, from a semilocal warm-up, 2 runs (168 to 169 atoms): 2,188 to 3,777 s each on 16 vCPUs (AMD EPYC, Intel Xeon).", "HSE06 single point with a core hole, in VASP, from a semilocal warm-up, 9 runs (168 to 169 atoms): 2,747 to 3,601 s each on 16 vCPUs (AMD EPYC, Intel Xeon).", "PBEsol single points without a core hole and with each, in VASP, from a semilocal warm-up, 4 runs (168 to 169 atoms): 487 to 3,202 s each on 16 vCPUs (AMD EPYC).", "PBEsol single point without a core hole, in VASP, from a semilocal warm-up (168 atoms): 293 s on 16 vCPUs (AMD EPYC)."]}